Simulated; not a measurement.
{"step": "SiH3OH* → SiH2OH* + H*", "face": "tetragonal WSi₂(112)", "about": "Part of a network of reactions for the thermal atomic layer deposition of WSi2 on itself. The slab was cut from the crystal at rev-vdW-DF2's lattice (a = 3.226, c = 7.858 Å), and is 8.4 Å thick, with its lowest 57% of atoms held and Si outermost. In rev-vdW-DF2 it had the lowest surface energy of 19 endings of 9 low-index faces that aren't polar, each in its smallest cell, at chemical potentials midway between those of the film's equilibria with its two neighbouring solids. In rev-vdW-DF2's tests of this slab with Cl, CO and an adatom, a finer k-mesh than the energies' moved an energy of adsorption by up to 0.005 eV (0.3%), a wider cell (where the site was the same) by 0.04 eV (2.4%), and more held layers by 0.09 eV (5.5%), where the percentages are of those energies' mean size. Its outer atoms shift off their symmetric places, in patterns that lie within 0.02 eV a cell of one another. The film is taken to be this form of the crystal, though it may grow in another, or be amorphous.", "method": "Plane-wave PAW DFT in our DFT code. rev-vdW-DF2 made the structures and vibrations, from starts that learned potentials proposed, and r²SCAN+rVV10, optB88-vdW and RPBE are single points on those structures. optB88-vdW is close kin to rev-vdW-DF2, so their agreement shows little, and RPBE has no dispersion, so it binds large fragments too weakly. A star marks what is adsorbed. Each fragment is alone in its cell on a clean face, where a film that grows is crowded and rough. Energies are electronic, with no zero-point energy unless they say so. The slab is W24Si60, with its lowest 48 atoms held, in a cell of 1.24 nm² by 25 Å, with a dipole correction. Its k-mesh is 2×2 shifted for structures and 3×3 for energies, which are extrapolated from a Gaussian smearing of 0.2 eV. Each energy had a search for lower electronic states. rev-vdW-DF2's also tested for a magnet, and the other methods have spin only where it found one. Wavenumbers are with the slab held still, so by the reduced mass the stretch of a bond to one of its atoms is too low, by up to about half where that atom is much the lighter. Reactants and products are each at their lowest found, and apart, from runs that aren't among those timed here. For a metal complex that any cycle doses, a whole silane, H2, O2, O3 and N2O, that is only among the forms in which it lands from the gas. Free molecules and solids were relaxed in rev-vdW-DF2 too, in cells and meshes of their own, and each method has one cutoff for them and the slab. Atoms count as bonded within 1.22 times the sum of their covalent radii plus 0.1 Å, and hollows of different stacking aren't told apart.", "search": "The learned potential PET-MAD began 18 scans and 40 guesses with the bonds half made, and refined the lowest, which it also tried at 24 other places. Another learned potential climbed from 32 copies of the lowest tops. DFT tried 2 of the lowest paths, and a lower one may exist. Moves between sites and conformers are taken to be faster than the step. One calculator jumped between all these structures, which is the likely cause of any warning on its trajectory's energy.", "known_errors": ["Against 15 barriers of small molecules on Ru, Rh, Ir and NiAl, derived from measurements (three are those of functionals that match molecular beams, one of them RPBE), the mean absolute error was 0.41 eV (46% of the mean size) in rev-vdW-DF2, 0.50 (55%) in r²SCAN+rVV10, 0.35 (39%) in optB88-vdW and 0.16 (18%) in RPBE. On average rev-vdW-DF2 put the 7 from the gas 0.56 eV (77%) too low, the 5 splittings on the surface 0.29 eV (31%) too low and the 3 recombinations 0.28 eV (22%) too high. In rev-vdW-DF2, 29 differences between them of over 0.2 eV (0.87 on average) were 58% off, and 86% had the right sign. So rev-vdW-DF2 missed our pass mark (0.2 eV and 25%, with differences under 50% off and 85% right in sign). RPBE met it. Trends between faces are barely tested. No measured case had a halogen, a precursor or a large ligand, or was on Mo or a silicide.", "A random 162 steps were searched again on PET-MAD alone, about three times as hard and from another seed. In rev-vdW-DF2 its top was over 0.1 eV lower (about 14% of a typical barrier) in 24, and that much higher in 11. Only 10 of the lower ones were converged saddles that lead to the products, and those were at most 0.5 eV lower.", "As a test of the program alone, VASP made r²SCAN+rVV10 single points on the same structures for 1099 steps of smaller fragments without spin. Its barriers differed from our DFT code's by a mean 0.004 eV (0.6% of their mean size), and by at most 0.03."], "outcome": "The top is a saddle that was converged on DFT's forces, with a negative curvature along its mode. DFT relaxations from its two sides gave the structures before and after it. Those could stop at 0.05 eV/Å, so either may be a shelf and no true minimum.", "top_above_the_reactants_eV": {"rev-vdW-DF2": 0.37, "r²SCAN+rVV10": 0.45, "optB88-vdW": 0.42, "RPBE": 0.39, "range": "0.08 eV, 20% of their mean size (0.08 eV without RPBE)"}, "top_above_the_free_molecule_eV": {"rev-vdW-DF2": -0.23, "r²SCAN+rVV10": -0.27, "optB88-vdW": -0.19, "RPBE": 0.39, "range": "0.66 eV, 244% of their mean size (0.08 eV without RPBE)", "signs": "differ, but only by RPBE's"}, "reaction_energy_eV": {"rev-vdW-DF2": -1.04, "r²SCAN+rVV10": -1.2, "optB88-vdW": -0.95, "RPBE": -0.94, "range": "0.26 eV, 25% of their mean size (0.25 eV without RPBE)", "signs": "agree"}, "rates": {"about": "By transition-state theory, at kT/h over the highest in free energy of the top and the two sides, with no tunnelling, diffusion or count of equivalent paths. Where two fragments meet, a constant is per site, and is to be multiplied by both coverages. The adsorbate's atoms vibrate harmonically on a rigid slab, with imaginary modes and those under 50 cm⁻¹ raised to that, which understates the entropy of what is loosely bound.", "°C": [200, 300, 400], "forward": {"rev-vdW-DF2_zero_point_change_to_the_top_eV": -0.05, "rev-vdW-DF2_prefactor_over_the_top_at_300_°C_per_s": "5.5e+11", "log10_rate_constant_per_s": {"rev-vdW-DF2": [8.4, 9.0, 9.4], "r²SCAN+rVV10": [7.6, 8.3, 8.8], "optB88-vdW": [7.9, 8.5, 9.0], "RPBE": [8.2, 8.8, 9.2], "range": [0.8, 0.7, 0.6], "range_without_RPBE": [0.8, 0.7, 0.6]}}, "backward": {"rev-vdW-DF2_zero_point_change_to_the_top_eV": -0.03, "rev-vdW-DF2_prefactor_over_the_top_at_300_°C_per_s": "9.4e+12", "log10_rate_constant_per_s": {"rev-vdW-DF2": [-1.7, 0.9, 2.7], "r²SCAN+rVV10": [-4.2, -1.2, 0.9], "optB88-vdW": [-1.3, 1.2, 3.0], "RPBE": [-0.8, 1.6, 3.3], "range": [3.4, 2.8, 2.4], "range_without_RPBE": [2.9, 2.4, 2.1]}}, "from_the_gas": {"about": "Of an ideal gas that is trapped at every collision, and then either leaves or takes this step, on 15 sites a nm².", "collisions_per_site_and_s_at_10_Pa": [12000.0, 11000.0, 9800.0], "log10_chance_per_collision": {"rev-vdW-DF2": [-2.3, -2.6, -2.8], "r²SCAN+rVV10": [-1.8, -2.2, -2.5], "optB88-vdW": [-2.7, -3.0, -3.1], "RPBE": [-8.9, -8.1, -7.4], "range": [7.1, 5.9, 4.9], "range_without_RPBE": [0.9, 0.8, 0.6]}}}, "in_rev-vdW-DF2": {"apart": {"SiH3OH*": "O to 1 Si", "H*": "H to 1 Si", "SiH2OH*": "O to 1 Si; Si to 2 Si and 1 W"}, "along_the_path": {"before": {"eV_against_the_top_on_the_structures_mesh": -0.32, "parting_Si3–H5_Å": 1.49, "bonded": "O to 1 Si"}, "top": {"eV_against_the_top_on_the_structures_mesh": 0.0, "parting_Si3–H5_Å": 1.56, "bonded": "O to 1 Si; Si to 1 Si"}, "after": {"eV_against_the_top_on_the_structures_mesh": -0.77, "parting_Si3–H5_Å": 2.52, "bonded": "O to 1 Si; Si to 1 Si; H to 1 Si"}}, "at_the_top": {"bonds_to_the_slab_Å": {"O1–Si(s)": [1.87], "Si3–Si(s)": [2.71]}, "own_bonds_Å": {"O1–H2": 0.98, "O1–Si3": 1.83, "Si3–H4": 1.51, "Si3–H5": 1.56, "Si3–H6": 1.49}, "bader_charge_e": -0.32, "bader_charges_e": {"O1": -1.46, "H2": 0.59, "Si3": 2.43, "H4": -0.66, "H5": -0.59, "H6": -0.64}, "work_function_eV": {"clean": 4.63, "with_it": 4.18}, "largest_move_of_a_slab_atom_Å": 0.34, "wavenumbers_cm-1": "230i 77 134 159 233 331 406 470 559 681 789 904 983 1038 1548 2054 2142 3579", "structure_Å": "O1 0.00 0.00 1.75; H2 0.23 0.74 2.36; Si3 0.90 -1.55 2.15; H4 1.29 -0.98 3.49; H5 2.29 -2.10 1.69; H6 -0.11 -2.61 2.40; Si(s) -0.28 0.49 -0.03; Si(s) 0.54 -2.11 -0.48"}}, "notes": ["SiH3OH* is taken as it lands from the gas, with no full bond from its Si to the slab. A form with one may be much lower, and may be the one in which it lands on another face."], "run_times": ["a search for a fragment's poses with the learned potential PET-MAD (90 atoms): 263 s on 16 vCPUs (AMD EPYC).", "a search for a step's saddles with the learned potential PET-MAD (90 atoms): 1,408 s on 16 vCPUs (AMD EPYC).", "rev-vdW-DF2 search for a saddle and its ends in our DFT code, with the learned potential PET-MAD choosing the steps (90 atoms): 695 s on 16 vCPUs (AMD EPYC).", "rev-vdW-DF2 relaxation of a slab in our DFT code (84 atoms): 26 s on 16 vCPUs (AMD EPYC).", "rev-vdW-DF2 single point on a slab in our DFT code, with a search for lower electronic states, 3 runs (84 to 90 atoms): 16 to 302 s each on 16 vCPUs (AMD EPYC).", "r²SCAN+rVV10 single point on a slab in our DFT code, with a search for lower electronic states, 2 runs (84 to 90 atoms): 82 to 127 s each on 16 vCPUs (AMD EPYC).", "optB88-vdW single point on a slab in our DFT code, with a search for lower electronic states, 2 runs (84 to 90 atoms): 29 to 43 s each on 16 vCPUs (AMD EPYC).", "RPBE single point on a slab in our DFT code, with a search for lower electronic states, 2 runs (84 to 90 atoms): 19 to 59 s each on 16 vCPUs (AMD EPYC, Intel Xeon).", "searches for saddles and their ends with a learned potential, and not DFT (90 atoms): 37 s on one shared H100.", "rev-vdW-DF2 force constants of an adsorbate by finite differences in our DFT code (90 atoms): 555 s on 16 vCPUs (AMD EPYC)."]}